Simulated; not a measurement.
{"formula": "CuGa3As2Se2", "space_group": "P-4m2", "property": "point defect", "of": {"defect": "Cu vacancy"}, "method": {"name": "r²SCAN supercell at one k-point, searched from several starting structures in PBEsol, corrected for its size, and set against HSE06's band edges", "program": "VASP 6.6.1, with our DFT code for the band edges and the permittivity, and pydefect 0.10.1 for the correction", "known_error": "This sort of defect wasn't checked systematically, but donors' levels deeper than 0.1 eV were 0.4 eV from measured ones on average, and anion vacancies' 0.6 eV; formation energies were 0.5 eV off for Schottky and Frenkel pairs, nearly all in halides, and a like calculation of neutral oxygen vacancies was 0.8 eV off."}, "notes": ["The remaining notes are on the crystal's structure and ground state.", "r²SCAN puts Cu's and Ag's filled d levels too high, so such a compound's gap is typically 0.6 to 1.1 eV too narrow, and can close."], "caution": "Some of these results are doubtful; see the notes after them.", "values": {"host_band_gap_eV": 0.97, "stable_charges": [0, -1], "transition_levels": [{"charges": "0/-1", "above_valence_band_eV": 0.05, "below_conduction_band_eV": 0.92, "kind": "shallow acceptor"}], "formation_energy_with_fermi_level_at_valence_band_top_eV": {"0": 0.59, "-1": 0.65}, "formation_energy_with_fermi_level_in_mid_gap_eV": 0.16, "growth_for_these_energies": {"favours_the_defect": "most", "chemical_potentials_from_elements_at_0_K_eV": {"Cu": -0.26}, "in_equilibrium_with": ["the phases into which the crystal would decompose, in its place", "elemental As", "solid GaAs from the Materials Project", "solid Ga₂Se₃ from the Materials Project"]}, "opposite_growth": {"chemical_potentials_from_elements_at_0_K_eV": {"Cu": 0.0}, "in_equilibrium_with": ["the phases into which the crystal would decompose, in its place", "elemental Cu"], "adds_to_formation_energy_eV": 0.26}}, "structure": {"cell": {"a": 3.976, "c": 11.282}, "sites": [["Cu", "1a", 0, 0, 0], ["Ga", "1d", 0, 0, 0.5], ["Ga", "2f", 0.5, 0.5, 0.2484], ["As", "2g", 0, 0.5, 0.3737], ["Se", "2g", 0, 0.5, 0.8801]], "relaxed_in": "r²SCAN", "starting_structure": "a calculated one, made by putting other elements into a structure from the Materials Project or the Crystallography Open Database and relaxing it with the learned potential PET-OMat"}, "ground_state": {"method": "r²SCAN", "program": "our DFT code", "energy_above_hull_meV_per_atom": 9, "magnetic_order": "none"}, "notes_on_the_results": {"notes": ["Charges from +1 to −1 were calculated, in a supercell of 64 atoms whose images lie 11.2 Å apart. There, at one mean-value k-point, away from Γ, VASP relaxed six defect structures with PBEsol, and then, with r²SCAN, the best at each charge that the defect held. A relaxation stops, often at its first step in the second functional, once it is predicted to gain under 4 meV more in the first or 8 meV in the second, and that gain is counted. One that runs out of steps may have up to 50 meV left. The size correction (after Kumagai and Oba) uses a static permittivity of 11.5 to 12.3 by axis, from our DFT code's perturbation theory with r²SCAN. That functional gives this crystal a direct gap of only 0.30 eV, so the permittivity is a rough one, from a coarse k-mesh that avoids the points of high symmetry.", "Aligned by the mean electrostatic potential, HSE06's valence-band top lies 0.48 eV below r²SCAN's, and its conduction-band bottom 0.21 eV above r²SCAN's, whose gap is 0.29 eV with the supercell's settings. Unless it is said below, a deep level stays put while those edges move, so its depth changes by that edge's shift.", "The level (0/−1) is shallow: no deeper state of its hole was found by a search that began in PBEsol, and a hydrogen-like model with a calculated band mass of 0.53 free-electron masses binds it by roughly 0.05 eV.", "At a charge of −1, its 4 nearest Se (at first 2.40 Å away) move about 0.05 Å inwards.", "These energies put the crystal 9 meV per atom above its competing phases of other formulas, which is within the functional's error, so it is taken as level with them, which narrows the chemical potentials' range or fixes them.", "With the Fermi level less than 0.33 eV below the conduction-band bottom its energy is below zero, so it would form until it had pushed the Fermi level back."]}, "run_times": {"this_property": ["Our DFT code, r²SCAN single point (8 atoms, 50 k-points): 9 s on 4 vCPUs (AMD EPYC).", "Our DFT code, HSE06 single point with band energies, 2 runs (8 atoms, 147 k-points): 71 s (bands at 2 k-points) and 2.4 min (bands at 5 k-points) on 16 vCPUs (AMD EPYC).", "Our DFT code, HSE06 single point (8 atoms, 147 k-points): 47 s on 16 vCPUs (AMD EPYC).", "Our DFT code, r²SCAN single point with band energies (8 atoms, 150 k-points, bands at 4 k-points): 14 s on 4 vCPUs (AMD EPYC).", "Our DFT code, r²SCAN DFPT permittivity and Born charges with their ground state (8 atoms, 50 k-points): 4.5 min on 4 vCPUs (AMD EPYC).", "Our DFT code, r²SCAN DFPT Γ-point phonons with their ground state (8 atoms, 50 k-points): 24 min on 4 vCPUs (AMD EPYC).", "pydefect, finite-size charge corrections, 5 runs: 2 s each on 4 vCPUs (AMD EPYC), summing to 10 s.", "Its runs, timed or not, include those on the perfect crystal, and any on an element, but not those behind its hull of competing phases."]}}